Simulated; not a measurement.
{"formula": "ErNb6Sn5", "space_group": "R-3m", "property": "optical response and colour of a metal", "method": {"name": "r²SCAN", "program": "our DFT code", "known_error": "In our tests on 21 metals, its reflectance near 633 nm missed the measured one by 4 percentage points in the median, but by 19 to 28 in copper, TiN and AuAl₂, and in an earlier test by 38 in VN."}, "notes": ["The spectrum is that of independent particles, without local fields or spin–orbit coupling. The free electrons' damping isn't calculated, but taken as 0.1 eV. The transitions between bands are smeared by 0.1 eV, and their lifetimes, which would smooth peaks and dips, are left out.", "A reflectance is a flat surface's at normal incidence, and the colour is that of its mirror reflection in daylight. They and ε are means over polarisations. The film is free-standing and has that mean ε, and the sunlight is AM1.5G. The sphere is far smaller than the wavelength, and a value for a range is a mean over photon energy.", "The 4f electrons of Er are held in the core, so every transition from or to them is missing.", "The lowest plasmon is taken as the first energy at which ε₁ rises through zero with an ε₂ under 2, or under 5 if that zero is sharp. The strongest peak of energy loss can lie far higher. Over 8 eV ε₁ often grazes zero, so the plasmon can be many eV wide, and another zero could have counted. Its energy hasn't been tested against measurement.", "The remaining notes are on the crystal's structure and ground state.", "Er is calculated as trivalent, with its 4f electrons held in the core, so their moment and levels are left out. Its PAW file is pslibrary's, regenerated with an added f projector that was set by agreement with VASP."], "values": {"unscreened_plasma_energy_of_free_electrons_eV": 1.9, "least_unscreened_plasma_energy_over_polarisations_eV": 0.99, "polarisation_of_plasmon_and_onset": "across c", "lowest_plasmon_eV": 17.34, "interband_onset_eV": null, "reflectance_percent": {"450 nm": 48, "550 nm": 49, "633 nm": 51, "650 nm": 51}, "permittivity_at_633_nm": {"ε1": 4.1, "ε2": 20}, "interband_ε2": {"0.5 eV": 70, "0.75 eV": 49, "1 eV": 38, "1.25 eV": 29, "1.5 eV": 25, "2 eV": 20, "3 eV": 17, "5 eV": 13}, "colour_CIELAB": {"L*": 75, "a*": 1, "b*": 1, "C*": 2}, "sunlight_absorbed_by_an_opaque_piece_percent": 45, "daylight_through_a_10_nm_film_percent": 24, "width_of_hyperbolic_range_eV": 0.0, "absorption_of_a_small_sphere_in_water_um2_per_um3": {"400 to 700 nm": 12, "700 to 1350 nm": 4.9}, "mean_interband_ε2_from_800_to_2500_nm": 40}, "structure": {"cell": {"a": 5.802, "c": 51.487}, "sites": [["Er", "6c", 0, 0, 0.0899], ["Nb", "18h", 0.1612, 0.8388, 0.4735], ["Nb", "18h", 0.1664, 0.8336, 0.2866], ["Sn", "6c", 0, 0, 0.0301], ["Sn", "6c", 0, 0, 0.1476], ["Sn", "6c", 0, 0, 0.2399], ["Sn", "6c", 0, 0, 0.3333], ["Sn", "6c", 0, 0, 0.4261]], "relaxed_in": "r²SCAN", "starting_structure": "a measured one from the Crystallography Open Database"}, "ground_state": {"method": "r²SCAN", "program": "our DFT code", "energy_above_hull_meV_per_atom": 0, "magnetic_order_without_4f_moments": "none"}, "notes_on_the_results": {"notes": ["The free electrons' plasma energy is 1.90 eV (2.2 across c and 1.0 along c). The plasmon is given for light polarised across c, where the crystal conducts best. That polarisation's ε₁ first rises through zero at 0.34 eV, but with an ε₂ of 91 that is too damped to count as a plasmon. The lowest zero that is sharp, or has little loss, is the plasmon at 17.34 eV.", "For light polarised across c, the ε₂ of the transitions between bands is already over 1 at 0.3 eV, the lowest energy that is looked at, so no onset is given. A clear window, in which it stays under 1 just above the plasmon, is looked for only where the plasmon lies under 5 eV.", "At 633 nm, depending on the polarisation, it reflects 50% across c and 53% along c, a contrast of 4 points by the unrounded values.", "The absorption of a small sphere of it in water has no strong, clear peak between 0.5 and 5 eV, but rises to 40 μm² per μm³ by 5 eV. The sphere's plasmon needs ε₁ near −3.5 and a small ε₂.", "From 3.56 eV to 4.19 eV, ε₁ is negative for one polarisation and positive for another, and that is the widest of several such stretches. But to count as hyperbolic it has to be larger in size than ε₂ in both, and no such range is 0.05 eV wide. Within that stretch it comes nearest at 3.96 eV, where ε is 3.3 + 16i across c and −2.3 + 12i along c."]}, "run_times": {"this_property": ["Our DFT code, r²SCAN single point with independent-particle optics (24 atoms, 128 k-points, 372 bands, k·p interpolation between the k-points): 95 s on 16 vCPUs (AMD EPYC)."]}}